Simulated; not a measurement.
{"formula": "BaRuIrSi2", "space_group": "I-4m2", "property": "orbital make-up of the electronic states", "method": {"name": "r²SCAN, with Löwdin's projections of the states", "program": "our DFT code", "known_error": "In our tests on 61 crystals, our DFT code and VASP agreed within 0.05 eV on a centre and 1 point on a share nine times in ten, but another choice of orbitals often changes a share by 10 to 60% of itself, and typically moves a centre by 0.1 eV, or by 0.3 for an early metal's d and 0.7 for a metal's p."}, "notes": ["Our DFT code projects the states on free atoms' orbitals, made orthogonal by Löwdin's method, and our own script averages over energy, so counts and shares are approximate.", "A shell's centre is the mean energy of the middle 80% of its filled states, over all its element's atoms, and its marks are the means around their 10% and 90% points. Its count includes its share of the bonds, so a formally empty shell has one too.", "Energies are from the Fermi level, and states are counted down to −12 eV, or −17 for Ba 5p and Si 3p. A shell may have gaps between its marks, so its centre is a mean and needn't be a level. Weight in a distant band can pull a mark far out, and the centre too.", "Densities of states are of both spins, and are converged to about 5%, except beside narrow peaks and in dips. Those at the Fermi level are averaged over about 0.1 eV, so beside a steep edge they take in its tail.", "The rest of the states lies in shells that aren't named, such as most elements' outer s, or in no orbital, as between the atoms. Most metals' empty p shells aren't projected on, so their neighbours' counts and shares take in part of that weight.", "The empty d shell of Ba is projected on for the shares, and not for the counts.", "The d shell of Ba is wide enough to take in part of the neighbours' states, so its weight at the Fermi level can be too high.", "These states are calculated without spin–orbit coupling, which would split Ba 5p and Ir 5d."], "structure": {"cell": {"a": 4.206, "c": 11.516}, "sites": [["Ba", "2a", 0, 0, 0], ["Ru", "2c", 0, 0.5, 0.25], ["Ir", "2d", 0, 0.5, 0.75], ["Si", "4e", 0, 0, 0.3431]], "relaxed_in": "r²SCAN", "starting_structure": "a calculated one from the Alexandria database"}, "values": {"filled_shells": {"Ba 5p": {"electrons_per_atom": 6.0, "centre_eV": -13.25, "lower_mark_eV": -13.5, "upper_mark_eV": -12.2}, "Ru 4d": {"electrons_per_atom": 7.6, "centre_eV": -2.42, "lower_mark_eV": -5.2, "upper_mark_eV": -0.8}, "Ir 5d": {"electrons_per_atom": 8.2, "centre_eV": -3.27, "lower_mark_eV": -5.6, "upper_mark_eV": -1.3}, "Si 3p": {"electrons_per_atom": 2.9, "centre_eV": -3.34, "lower_mark_eV": -6.0, "upper_mark_eV": -1.0}}, "states_at_the_fermi_level_per_eV_per_atom": 0.33, "mean_states_per_eV_per_atom_in_ranges_from_the_fermi_level": {"−1.5 to 0 eV": 0.64, "−0.3 to 0 eV": 0.5, "0 to 0.3 eV": 0.26, "0 to 1.5 eV": 0.35}, "shares_at_the_fermi_level_percent": {"Ru 4d": 31, "Si 3p": 24, "Ba 5d": 19, "Ir 5d": 14, "the rest": 12}, "states_at_the_fermi_level_per_eV_per_atom_of_its_element": {"Ba 5d": 0.31, "Ru 4d": 0.51, "Ir 5d": 0.24, "Si 3p": 0.2}}, "ground_state": {"method": "r²SCAN", "program": "our DFT code", "energy_above_hull_meV_per_atom": 19, "magnetic_order": "none"}, "notes_on_the_results": {"notes": ["Within 1.5 eV of the Fermi level the density of states, per eV and atom and averaged over about 0.1 eV, is highest (1.28) at −1.15 eV. It stays above half of that from −1.58 to −0.93 eV, which reaches beyond those 1.5 eV. Within 1.5 eV of the Fermi level it is lowest (0.22) at +0.35 eV."]}, "run_times": {"this_property": ["Our DFT code, r²SCAN single point with density of states, 2 runs (5 atoms, 9×9×9 k-mesh, 17×17×17 k-mesh for the density of states): 48 to 61 s each on 4 vCPUs (AMD EPYC).", "Of these, the runs added for the analysis of the shells (methods run: r²SCAN) used 3.2 vCPU-minutes.", "Of these, the runs added for the analysis of the Fermi level (methods run: r²SCAN) used 4.1 vCPU-minutes.", "A calculation may also rest on runs that weren't added for it."]}}